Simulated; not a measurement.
{"formula": "Na3NpF8", "space_group": "I4/mmm", "property": "Mössbauer parameters", "of": {"nucleus": "237Np"}, "method": {"name": "r²SCAN", "program": "dft", "known_error": "In our tests its isomer shifts missed 6 measured ones by 6 mm/s on average, of a range of 92."}, "notes": ["The parameters are for atoms at rest. They are calculated with harder PAW data than usual. Velocities are for the γ ray of 59.54 keV. They are calculated without the U, on the structure and in the magnetic order that r²SCAN+U gave. The coupling is eQVzz, for the ground level's tabulated quadrupole moment Q of +3886 mb (Stone, IAEA, INDC(NDS)-0833, 2021).", "The isomer shift is against NpAl₂, from the density at the nucleus by a straight line that is fitted to the measured shifts of 6 sites. So few sites, of which only one is in a metal, make the known error itself unsure. The one of Np(VI) was missed by 16 mm/s when it was left out of the fit. We haven't compared this nucleus's calculated couplings with measured ones.", "Spin–orbit coupling is left out, which can move the gradients at and beside Np. In our tests it moved some heavy elements' by next to nothing, and Bi's in Bi₂Se₃ by over half.", "The gradients are those of the magnetic state, whose order, uneven filling of the orbitals or slight distortion can give a site a gradient or an asymmetry that the structure's symmetry forbids.", "The remaining notes are on the crystal's structure and ground state.", "The ground state's moments on neptunium are the spins alone, without the orbital moments that spin–orbit coupling brings. The real moments on neptunium, and their order, may be quite different, or they may vanish.", "r²SCAN+U can choose the wrong magnetic order, or give one to a crystal that really has none."], "caution": "The crystal's structure or ground state is in some doubt; see the notes after the results.", "values": {"sites": {"Np": {"isomer_shift_mm_per_s": -36, "quadrupole_coupling_mm_per_s": null}}}, "structure": {"cell": {"a": 5.398, "c": 10.734}, "sites": [["Na", "2a", 0, 0, 0], ["Na", "4d", 0, 0.5, 0.25], ["Np", "2b", 0, 0, 0.5], ["F", "16m", 0.234, 0.234, 0.3831]], "relaxed_in": "r²SCAN+U (U = 1 eV on Np)", "starting_structure": "a calculated one, made by putting other elements into a structure from the Materials Project or the Crystallography Open Database and relaxing it with the learned potential PET-OMat"}, "ground_state": {"method": "r²SCAN+U", "program": "dft", "energy_above_hull_meV_per_atom": 0, "magnetic_order": "ferromagnetic", "kind_of_order_is_decided_in_this_method": false}, "notes_on_the_results": {"notes": ["At Np the calculation gives a quadrupole coupling eQVzz of −38.25 mm/s, from Vzz = −19.5 along c and η = 0, with Vzz in 10²¹ V/m².", "No quadrupole coupling is given as a value, since the f shell may be partly filled, and this calculation can't be relied on for which of its orbitals are filled.", "No hyperfine field is given, since at Np it usually comes mostly from the 5f electrons' orbital moment, which needs spin–orbit coupling.", "The remaining notes are on the crystal's structure and ground state.", "The magnetic order is undecided, since the lowest states are too close to rank with confidence.", "The gap depends on the order: in r²SCAN+U and on the same k-points, another state, with opposed spins and no net moment, has a gap that is 0.09 eV wider.", "The electrons with a U may settle in several states, and this is the lowest that a search found in this cell."]}, "run_times": {"this_property": ["r²SCAN single point, 2 runs (12 atoms, spin-polarised): 17 s (75 k-points) and 50 s (245 k-points) on 4 vCPUs.", "r²SCAN single point with electric field gradients (12 atoms, 245 k-points, spin-polarised, 800 eV cutoff): 74 s on 4 vCPUs (Intel Xeon).", "Together these used 9.4 vCPU-minutes."]}}